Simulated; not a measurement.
{"formula": "LaMgAuZn", "space_group": "F-43m", "property": "optical response and colour of a metal", "method": {"name": "r²SCAN", "program": "dft", "known_error": "In our tests on 21 metals, its reflectance near 633 nm missed the measured one by 4 percentage points in the median, but by 19 to 28 in copper, TiN and AuAl₂, and in an earlier test by 38 in VN."}, "notes": ["The spectrum is that of independent particles, without local fields or spin–orbit coupling. The free electrons' damping isn't calculated, but taken as 0.1 eV. The transitions between bands are smeared by 0.1 eV, and their lifetimes, which would smooth peaks and dips, are left out.", "A reflectance is a flat surface's at normal incidence, and the colour is that of its mirror reflection in daylight. They and ε are means over polarisations. The film is free-standing and has that mean ε, and the sunlight is AM1.5G. The sphere is far smaller than the wavelength, and a value for a range is a mean over photon energy. The dip is the lowest clear local minimum from 390 to 750 nm, and its place is only rough.", "r²SCAN puts the filled d bands of Au too high, so any transitions from them begin too low, in a true metal by some tenths of an eV. r²SCAN misplaces the f levels of La, so the transitions from or to them are unreliable.", "The lowest plasmon is taken as the first energy at which ε₁ rises through zero with an ε₂ under 2, or under 5 if that zero is sharp. The strongest peak of energy loss can lie far higher."], "structure": {"cell": {"a": 7.111}, "sites": [["La", "4a", 0, 0, 0], ["Mg", "4b", 0.5, 0.5, 0.5], ["Au", "4c", 0.25, 0.25, 0.25], ["Zn", "4d", 0.75, 0.75, 0.75]], "relaxed_in": "r²SCAN", "starting_structure": "a calculated one from the Alexandria database"}, "values": {"unscreened_plasma_energy_of_free_electrons_eV": 4.12, "lowest_plasmon_eV": 3.78, "interband_onset_eV": null, "width_of_clear_window_above_plasmon_eV": 0.0, "reflectance_percent": {"450 nm": 45, "550 nm": 63, "633 nm": 73, "650 nm": 73}, "permittivity_at_633_nm": {"ε1": -14, "ε2": 13}, "dip_in_reflectance": {"wavelength_nm": 470, "reflectance_percent": 44}, "interband_ε2": {"0.5 eV": 54, "0.75 eV": 36, "1 eV": 33, "1.25 eV": 43, "1.5 eV": 41, "2 eV": 12, "3 eV": 9.6, "5 eV": 5.7}, "plasmonic_quality_−ε1/ε2_at_633_nm": 1.1, "colour_CIELAB": {"L*": 83, "a*": 4, "b*": 18, "C*": 18}, "sunlight_absorbed_by_an_opaque_piece_percent": 36, "daylight_through_a_10_nm_film_percent": 40, "absorption_of_a_small_sphere_in_water_um2_per_um3": {"400 to 700 nm": 25, "700 to 1350 nm": 3.6}, "mean_interband_ε2_from_800_to_2500_nm": 40}, "ground_state": {"method": "r²SCAN", "program": "dft", "energy_above_hull_meV_per_atom": 55, "magnetic_order": "none"}, "notes_on_the_results": {"notes": ["The mean ε₁ first rises through zero at 0.96 eV, but with an ε₂ of 34 that is too damped to count as a plasmon. The lowest zero that is sharp, or has little loss, is the plasmon at 3.78 eV.", "Up to 8 eV, the mean ε₂ of the transitions between bands has local peaks of 46 at 1.4 eV, 9.6 at 3.0 eV, 8.0 at 4.3 eV and 5.1 at 7.3 eV. It is already over 1 at 0.3 eV, the lowest energy that is looked at, so no onset is given. It is over 1 at the plasmon, so no clear window, in which it would stay under 1, opens there.", "Between 0.5 and 5 eV, a small sphere of it in water absorbs with its most prominent peak at 3.64 eV, where its cross-section for each volume is 67 μm² per μm³ and ε is −1.8 + 5.3i. By 5 eV that cross-section has risen further, to 81. The sphere's plasmon needs ε₁ near −3.5 and a small ε₂."]}, "run_times": {"this_property": ["r²SCAN single point with independent-particle optics (4 atoms, 9×9×9 k-mesh, 65 bands, k·p interpolation between the k-points): 25 s on 4 vCPUs (AMD EPYC)."]}}